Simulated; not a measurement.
{"formula": "Nb3In", "space_group": "Pm-3n", "property": "electron–phonon coupling and superconductivity", "method": {"name": "An attempt at harmonic phonons and their coupling to the electrons by linear response in r²SCAN, without spin–orbit coupling", "program": "dft", "known_error": "In our tests, several metals that have been made had an imaginary phonon in PBEsol, and of the 48 that didn't, three had one in r²SCAN."}, "notes": ["The remaining notes are on the crystal's structure and ground state.", "A real form can lie above another if it is made at high pressure or temperature. DFT can also misrank two forms, as r²SCAN puts rutile above anatase, and hcp Co above bcc."], "structure": {"cell": {"a": 5.306}, "sites": [["Nb", "6c", 0.25, 0, 0.5], ["In", "2a", 0, 0, 0]], "relaxed_in": "r²SCAN", "starting_structure": "a measured one from the Crystallography Open Database"}, "values": {"electron_phonon_coupling_lambda": null, "superconducting_temperature_K": null}, "measured": ["The measured superconducting critical temperature is 9.2 K (quoted by Rahaman and Ali, arXiv:1708.08386, 2017)."], "ground_state": {"method": "r²SCAN", "program": "dft", "energy_above_hull_meV_per_atom": 33, "magnetic_order": "none"}, "notes_on_the_results": {"notes": ["No value is given. In r²SCAN it has an imaginary harmonic phonon, of 5.3i meV at q = (0.5, 0, 0) in the reciprocal axes of the cell that is given. The crystal may distort, or be held by its atoms' own motion, or the functional may be wrong. Over the two modes of that frequency, Nb has 76% of the atoms' mean square displacement and In 24%. Of the mean square motion between Nb and its nearest neighbours (Nb), nearly all is across the bonds. There were 2 runs, in which the phonons' mesh, the k-points and the Fermi surface's mesh stood for supercells of the following widths. At 16, 32 and 85 Å, a calculated phonon was imaginary, at 2.0i meV. At 18, 37 and 92 Å, a calculated phonon was imaginary, at 5.3i meV.", "The remaining notes are on the crystal's structure and ground state.", "The crystal lies 33 meV per atom above another structure of this formula, one from Alexandria in space group P4/mmm."]}, "run_times": {"this_property": ["r²SCAN single point, 2 runs (8 atoms): 3 s (54 k-points) and 9 s (686 k-points) on 4 vCPUs (Intel Xeon 6975P-C).", "r²SCAN relaxation (8 atoms, 256 k-points, 3 steps): 8 s on 4 vCPUs (Intel Xeon 6975P-C).", "r²SCAN DFPT electron–phonon coupling with its ground state, Boltzmann resistivity and Eliashberg equations, completed despite an imaginary phonon (8 atoms, 6×6×6 k-mesh, 3×3×3 q-mesh, 16×16×16 fine k- and q-mesh): 4.6 min on 60 vCPUs (AMD EPYC).", "r²SCAN DFPT electron–phonon coupling with its ground state, Boltzmann resistivity and Eliashberg equations, stopped early after an imaginary phonon (8 atoms, 256 k-points, 32-point q-mesh): 76 s on 60 vCPUs (Intel Xeon).", "Together these used 5.9 vCPU-hours."]}}